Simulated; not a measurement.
{"formula": "VCrMn", "space_group": "I4mm", "property": "Bader charges", "method": {"name": "r²SCAN, with Bader's analysis of the density", "program": "our DFT code", "known_error": "In our tests on over 100 crystals, our DFT code's and VASP's mean charges of an element differed by 0.01 e in the median, and by about 0.3 e at most, in perchlorates, where our DFT code's match a calculation with all the electrons."}, "notes": ["A Bader charge is not an oxidation state: in a salt it's usually smaller, and in an alloy it also counts how the atoms share the space.", "Our own script averages the atoms' charges, and gives any maximum of the density on a bond between two like atoms of a non-metal or metalloid to those atoms.", "Electrons between the atoms, as in an electride, count as an atom's unless the density has a maximum there.", "The remaining notes are on the crystal's structure and ground state.", "r²SCAN puts the magnetic metals Cr, Fe and Co too low in energy beside many of their compounds, so one that has been made can seem unstable, most of all where that element is among its competing phases.", "r²SCAN can give a metal moments that are too large, or that the real one lacks, and can choose the wrong order.", "r²SCAN's large moments on V or Mn made several metals' volumes over 5% too large in our tests."], "structure": {"cell": {"a": 3, "c": 8.89}, "sites": [["V", "2a", 0, 0, 0], ["Cr", "2a", 0, 0, 0.3381], ["Mn", "2a", 0, 0, 0.6667]], "relaxed_in": "r²SCAN", "starting_structure": "a calculated one from the Alexandria database"}, "values": {"mean_charges_e": {"V": 0.48, "Cr": -0.12, "Mn": -0.37}, "mean_basin_volumes_Å3": {"V": 11.8, "Cr": 13.7, "Mn": 14.5}}, "ground_state": {"method": "r²SCAN", "program": "our DFT code", "energy_above_hull_meV_per_atom": 33, "magnetic_order": "antiferromagnetic"}, "run_times": {"this_property": ["Our DFT code, r²SCAN single point with Bader charges (12 atoms, 576 k-points, spin-polarised): 63 s on 16 vCPUs (Intel Xeon)."]}}